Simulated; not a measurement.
{"material": "amorphous Sb₂₇Ge₅Te₅₆S₁₂", "family": "infrared chalcogenide glasses", "design": {"base": "Te", "second": "S", "second_percent": 12, "third": "Ge", "third_percent": 5, "fourth": "Sb", "fourth_percent": 27}, "nominal_atomic_percent": {"Ge": 5.0, "S": 12.0, "Sb": 27.0, "Te": 56.0}, "method": "One cell of this glass, which learned potentials quenched from the melt and DFT then relaxed. One cell's values scatter about the glass's. The melts were cooled under a load, which was chosen to bring six trial glasses near their measured densities. So fast a quench leaves more disorder than a real glass has, and the composition may really crystallise or unmix. The cells were relaxed in r²SCAN+rVV10 at one k-point, without spin, first by VASP and then more tightly by our DFT code, which moved this cell's atoms by up to 0.79 Å. The density, the neighbours, the spectrum and HSE06's levels are our DFT code's, of the cells as it left them. The moduli, the formation energy and any dielectric constant are VASP's, of the cells as VASP had left them. A cell counts as relaxed if no force is over 0.15 eV/Å. A learned potential proposes how the ions follow a strain or a field, and directions in which it slides are pinned. That can leave one cell's modulus a fifth too high. The moduli are Voigt's averages, an upper bound. Neighbours are counted within 0.4 Å of the sum of their covalent radii but not across four-membered rings, and their means are over the atoms. The mean bond length averages each kind of bond's median. The formation energy is from the elements' crystals and molecules, whose runs had their own cutoff and k-meshes, with no correction. The electrons' responses are plain r²SCAN's. The spectrum is our DFT code's, of independent electrons on a 2×2×2 mesh, with the empty bands raised by HSE06's shift. Tauc's line is fitted where α is 100,000 to 400,000 per cm. The index is at 1550 nm, from that spectrum alone. The index leaves out the defects' absorption, below the Tauc gap or under 0.25 eV in r²SCAN. From that cut up to the foot of the range of Tauc's fit, or to 0.2 eV above the cut if that is higher, ε₂ is capped by a curve of Tauc's form, (1 − cut/E)², which is scaled to meet the spectrum there, so that ε₂ falls to zero with no step. That shape is a choice. The cut, and the share of ε₂ that the cap keeps, are the whole glass's. A nearly gapless cell's index can be a fifth from the others'. In plain r²SCAN this cell's gap is 0.70 eV at Γ, but 0.49 eV on the spectrum's mesh, so a gap at Γ overstates its band gap.", "check_against_measurements": {"summary": "Against measurements on chalcogenide films and glasses, this method's mean error, and its root-mean-square error in a change, were: density 3% low and 4% (32 cases, and 1 with no value); Young's modulus 14% low and 20% (32 cases); index 7% high and 11% (18 cases); dielectric constant κ 4% high and 24% (8 cases, and 2 with no value); Tauc gap 22% low and 29% (27 cases). Over amorphous materials of all sorts, they were 1% high and 2% for 50 bond lengths, and 1% high and 13% for 53 coordination numbers. Between like materials the Tauc gap did no better than predicting no change. There were too few cases to judge dielectric constant κ. No formation energy or thermal conductivity was compared. The check didn't have the cap on the spectrum, or our DFT code's relaxation, spectra and levels, so the errors with those are untested.", "properties": {"density": {"bar": "met", "least_change_taken_as_resolved": "10%"}, "Young's modulus": {"bar": "missed, with an error in a change of 20%, against a bar of 13% and 44% for predicting no change", "least_change_taken_as_resolved": "22%"}, "refractive index": {"bar": "missed, with an error in a change of 11%, against a bar of 3.5% and 22% for predicting no change", "least_change_taken_as_resolved": "13%"}, "mean bond length": {"bar": "missed, with an error in a change of 2.7% among films, against a bar of 2% and 22% for predicting no change", "least_change_taken_as_resolved": "4%"}, "mean coordination number": {"bar": "missed, with an error in a change of 13% (15% among films), against a bar of 10% and 69% for predicting no change", "least_change_taken_as_resolved": "17%"}}, "failed": {"Tauc gap, between like materials": "an error in a change of 29%, against a bar of 9% and 24% for predicting no change"}}, "atoms_in_the_cell": {"Ge": 5, "S": 12, "Sb": 26, "Te": 55}, "density_g_per_cm3": 5.411, "youngs_modulus_gpa": null, "mean_coordination": 2.531, "mean_bond_length_angstrom": 2.753, "formation_energy_ev_per_atom": -0.022, "refractive_index": 4.089, "tauc_gap_ev": 0.826, "bulk_modulus_gpa": null, "shear_modulus_gpa": null, "hse06_gap_between_levels_at_gamma_ev": 0.998, "failures": [], "structure_from_the_learned_potential": {"cubic_cell_side_angstrom": 14.695, "positions_angstrom": {"Ge": [[14.539, 1.612, 2.524], [12.313, 13.544, 9.942], [1.13, 7.463, 13.906], [1.526, 8.357, 8.18], [4.68, 0.955, 14.54]], "S": [[1.439, 10.457, 8.929], [8.373, 4.991, 4.417], [13.32, 5.024, 2.115], [1.1, 14.5, 2.811], [9.569, 1.683, 5.447], [8.148, 10.879, 5.683], [9.912, 12.529, 2.895], [2.171, 9.166, 12.828], [2.602, 7.359, 9.829], [0.086, 2.188, 0.381], [5.396, 9.268, 0.072], [0.583, 5.09, 7.629]], "Sb": [[10.031, 10.108, 0.54], [14.067, 11.127, 12.894], [4.97, 9.661, 6.115], [7.514, 11.374, 3.318], [0.72, 2.707, 7.538], [3.896, 4.761, 6.178], [9.542, 8.776, 5.315], [1.434, 5.169, 10.165], [13.82, 14.247, 5.829], [11.408, 2.898, 4.357], [2.979, 10.112, 0.294], [4.573, 11.398, 9.183], [7.013, 10.352, 12.218], [8.281, 3.606, 6.434], [6.511, 14.51, 11.017], [9.278, 13.88, 1.009], [8.603, 11.853, 8.612], [1.35, 13.86, 14.66], [13.712, 8.125, 4.732], [13.96, 11.007, 7.849], [6.097, 4.24, 12.514], [4.641, 6.997, 14.183], [3.045, 1.157, 3.919], [13.484, 4.233, 14.528], [11.092, 6.349, 1.998], [6.204, 3.787, 2.976]], "Te": [[1.199, 12.979, 11.9], [10.212, 5.828, 13.491], [4.787, 9.966, 3.362], [2.83, 1.641, 12.787], [6.259, 13.526, 8.125], [3.105, 12.32, 5.078], [9.795, 8.641, 12.78], [14.636, 13.837, 8.633], [12.213, 11.007, 10.424], [3.824, 2.88, 1.399], [6.938, 5.458, 0.311], [0.431, 11.388, 5.028], [7.424, 11.884, 0.143], [0.147, 11.527, 1.081], [12.715, 8.832, 1.404], [13.425, 6.365, 10.719], [10.881, 2.893, 14.455], [6.76, 9.588, 9.277], [11.371, 12.807, 6.334], [12.73, 2.069, 7.025], [7.072, 1.279, 13.595], [11.969, 10.312, 4.384], [6.545, 13.828, 4.525], [6.744, 7.499, 5.526], [2.562, 14.629, 6.619], [13.644, 7.986, 7.648], [1.915, 5.113, 13.201], [13.239, 7.674, 13.531], [7.104, 0.574, 2.274], [8.57, 8.425, 2.271], [1.856, 7.894, 1.672], [0.142, 2.266, 10.431], [8.757, 12.53, 11.421], [11.725, 0.299, 12.01], [3.625, 1.128, 10.17], [11.528, 6.31, 4.862], [9.318, 6.594, 9.371], [1.067, 3.236, 4.212], [5.735, 6.938, 11.596], [12.514, 13.249, 14.072], [10.372, 14.449, 8.396], [9.608, 3.661, 2.123], [10.598, 4.591, 7.998], [10.308, 8.944, 8.123], [4.578, 11.97, 11.95], [12.599, 3.77, 11.096], [4.141, 3.775, 9.539], [8.666, 3.954, 11.341], [12.229, 0.525, 3.061], [5.411, 2.408, 5.534], [4.3, 5.776, 3.565], [2.691, 7.974, 5.891], [4.049, 13.289, 0.734], [6.075, 5.908, 7.686], [7.746, 1.936, 9.539]]}}, "structure_relaxed_by_dft": {"cubic_cell_side_angstrom": 14.97, "positions_angstrom": {"Ge": [[0.002, 1.712, 2.434], [12.36, 13.738, 10.066], [1.17, 7.566, 14.506], [1.149, 8.609, 8.454], [4.903, 1.13, 14.787]], "S": [[1.239, 10.815, 8.782], [8.59, 5.121, 4.748], [13.791, 5.119, 2.072], [1.245, 14.85, 2.639], [9.995, 1.873, 5.517], [8.38, 10.82, 5.649], [10.144, 12.636, 2.724], [2.64, 9.012, 13.476], [1.809, 7.819, 10.392], [0.134, 2.264, 0.283], [5.73, 9.314, 0.033], [0.684, 5.189, 7.893]], "Sb": [[10.252, 10.432, 0.585], [14.546, 11.436, 12.899], [4.313, 10.076, 6.231], [7.729, 11.548, 3.415], [0.837, 2.789, 7.835], [3.981, 4.516, 6.639], [9.681, 8.718, 5.252], [1.081, 5.415, 10.503], [13.908, 14.728, 5.979], [11.775, 3.032, 4.246], [3.359, 10.201, 0.675], [4.517, 11.614, 9.563], [7.167, 10.652, 12.489], [8.816, 3.676, 6.736], [6.681, 14.805, 11.369], [9.483, 14.216, 1.012], [8.485, 12.012, 8.744], [1.577, 14.186, 14.694], [13.938, 8.296, 5.071], [13.932, 11.254, 7.92], [6.059, 4.359, 12.421], [4.684, 7.26, 14.179], [3.233, 1.119, 3.724], [13.765, 4.306, 14.723], [11.702, 6.563, 2.039], [6.708, 3.899, 3.518]], "Te": [[1.431, 13.325, 11.928], [9.794, 6.177, 13.764], [5.019, 9.965, 3.548], [3.047, 1.845, 13.043], [6.094, 13.677, 8.39], [2.682, 12.447, 5.042], [9.992, 8.846, 13.06], [14.655, 14.024, 8.755], [12.378, 11.217, 10.607], [4.15, 3.048, 1.416], [7.278, 5.477, 14.811], [14.966, 11.671, 5.079], [7.753, 12.076, 0.033], [0.555, 11.739, 0.76], [13.094, 9.195, 1.604], [13.262, 5.982, 11.014], [11.162, 2.911, 14.763], [6.734, 9.815, 9.417], [11.436, 13.323, 6.279], [13.12, 2.291, 7.161], [7.301, 1.384, 13.798], [12.012, 10.294, 4.525], [7.102, 14.028, 4.737], [6.336, 7.714, 5.784], [2.615, 14.808, 6.47], [13.607, 8.13, 7.933], [1.863, 5.273, 13.601], [13.618, 8.048, 14.043], [7.314, 0.477, 2.418], [8.884, 8.623, 2.255], [2.063, 8.006, 1.944], [0.367, 2.216, 10.685], [8.916, 12.72, 11.467], [11.852, 0.131, 12.22], [3.795, 1.041, 10.501], [11.894, 6.343, 4.883], [9.302, 6.825, 9.294], [1.317, 3.224, 4.159], [5.534, 7.011, 11.523], [12.919, 13.391, 14.199], [10.492, 14.699, 8.468], [9.96, 3.835, 2.093], [10.978, 4.924, 8.148], [10.274, 9.188, 8.179], [4.727, 12.153, 12.319], [12.856, 3.201, 11.372], [4.085, 3.717, 9.65], [8.583, 3.966, 11.205], [12.652, 0.64, 3.045], [5.579, 2.341, 5.646], [4.817, 6.081, 4.072], [2.464, 7.946, 6.31], [4.25, 13.723, 0.687], [6.135, 5.813, 7.929], [7.776, 1.834, 9.619]]}}, "structure_as_vasp_had_left_it": {"cubic_cell_side_angstrom": 14.964, "positions_angstrom": {"Ge": [[14.953, 1.672, 2.55], [12.391, 13.684, 10.096], [1.116, 7.538, 14.28], [1.403, 8.534, 8.341], [4.81, 1.086, 14.844]], "S": [[1.409, 10.709, 8.887], [8.669, 5.043, 4.639], [13.688, 5.111, 2.101], [1.172, 14.772, 2.849], [9.898, 1.752, 5.475], [8.354, 10.92, 5.74], [10.153, 12.731, 2.749], [2.204, 9.256, 13.26], [2.207, 7.622, 10.175], [0.21, 2.265, 0.411], [5.565, 9.424, 14.852], [0.821, 5.133, 7.82]], "Sb": [[10.217, 10.599, 0.69], [14.295, 11.406, 13.167], [4.998, 9.685, 6.224], [7.62, 11.576, 3.495], [0.818, 2.738, 7.709], [3.865, 4.854, 6.175], [9.796, 8.915, 5.246], [1.22, 5.318, 10.423], [13.932, 14.637, 6.002], [11.664, 3.016, 4.297], [3.031, 10.246, 0.425], [4.644, 11.587, 9.515], [7.102, 10.725, 12.632], [8.699, 3.606, 6.612], [6.708, 14.777, 11.388], [9.486, 14.355, 1.096], [8.643, 12.003, 8.903], [1.452, 14.176, 14.906], [13.973, 8.314, 4.949], [14.138, 11.2, 7.948], [5.775, 4.3, 12.289], [4.875, 7.17, 14.309], [3.179, 1.062, 3.955], [13.794, 4.287, 14.748], [11.587, 6.528, 2.001], [6.543, 3.742, 3.263]], "Te": [[1.174, 13.238, 12.17], [9.607, 6.282, 13.777], [4.962, 10.113, 3.482], [2.895, 1.706, 13.105], [6.292, 13.635, 8.379], [2.973, 12.47, 5.278], [9.795, 8.966, 13.153], [14.707, 13.989, 8.801], [12.376, 11.173, 10.642], [4.185, 3.121, 1.444], [7.17, 5.467, 0.018], [0.283, 11.697, 5.199], [7.724, 12.219, 0.152], [0.349, 11.755, 0.994], [13.037, 9.106, 1.423], [13.387, 6.097, 10.925], [11.178, 2.958, 14.658], [6.855, 9.785, 9.598], [11.505, 13.154, 6.353], [13.056, 2.235, 7.147], [7.185, 1.405, 13.811], [12.166, 10.43, 4.427], [6.97, 14.096, 4.79], [6.842, 7.484, 5.695], [2.677, 14.904, 6.611], [13.833, 8.058, 7.821], [1.956, 5.248, 13.478], [13.469, 7.746, 13.927], [7.167, 0.487, 2.437], [8.833, 8.719, 2.328], [1.95, 7.982, 1.757], [0.354, 2.203, 10.605], [8.963, 12.761, 11.625], [11.897, 0.207, 12.186], [3.834, 1.058, 10.584], [11.83, 6.448, 4.87], [9.192, 6.84, 8.969], [1.278, 3.243, 4.242], [5.636, 7.035, 11.609], [12.546, 13.443, 14.271], [10.532, 14.653, 8.48], [9.932, 3.769, 2.038], [10.887, 4.775, 8.147], [10.497, 9.124, 8.178], [4.662, 12.287, 12.261], [12.903, 3.35, 11.299], [4.162, 3.723, 9.75], [8.375, 4.032, 11.18], [12.6, 0.649, 3.102], [5.472, 2.46, 5.597], [4.714, 6.008, 3.729], [2.709, 8.011, 6.103], [4.165, 13.669, 0.777], [6.053, 5.825, 7.801], [7.876, 1.795, 9.632]]}}, "notes_on_the_results": {"why_null": "Values of youngs_modulus_gpa, bulk_modulus_gpa and shear_modulus_gpa that aren't known to be sound are left out."}, "run_times": ["melt and quench on a learned NEP in LAMMPS, and an anneal on PET-MAD-S 1.6, 6 runs (98 to 102 atoms): 839 to 1,278 s each on 4 vCPUs (AMD EPYC, Intel Xeon).", "r²SCAN+rVV10 relaxation in our DFT code, 6 runs (98 to 102 atoms): 69 to 288 s each on 8 vCPUs (AMD EPYC, Intel Xeon).", "r²SCAN optical spectrum and HSE06 levels in our DFT code, 6 runs (98 to 102 atoms): 106 to 455 s each on 16 vCPUs (AMD EPYC, Intel Xeon)."]}